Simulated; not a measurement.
{"formula": "C17H13FO2", "space_group": "P-1", "property": "band gap", "method": {"name": "HSE06, without phonons or spin–orbit coupling, but for the values that name the coupling", "program": "dft", "known_error": ""}, "notes": ["Coordinates of k are in the reciprocal axes of the conventional cell."], "structure": {"cell": {"a": 6.564, "b": 7.825, "c": 12.097, "alpha": 84.03, "beta": 80.85, "gamma": 81.72}, "sites": [["C", "2i", 0.0132, 0.4885, 0.2787], ["C", "2i", 0.0428, 0.7501, 0.8361], ["C", "2i", 0.0805, 0.7153, 0.3888], ["C", "2i", 0.0865, 0.3753, 0.1913], ["C", "2i", 0.0889, 0.747, 0.9454], ["C", "2i", 0.1149, 0.8776, 0.7555], ["C", "2i", 0.1189, 0.2799, 0.5528], ["C", "2i", 0.149, 0.604, 0.3019], ["C", "2i", 0.1885, 0.5039, 0.6591], ["C", "2i", 0.2065, 0.8654, 0.9739], ["C", "2i", 0.2298, -0.0012, 0.783], ["C", "2i", 0.254, 0.3895, 0.5776], ["C", "2i", 0.2742, 0.9889, 0.8916], ["C", "2i", 0.2818, 0.3832, 0.1301], ["C", "2i", 0.3479, 0.6072, 0.2373], ["C", "2i", 0.3638, 0.1707, 0.4002], ["C", "2i", 0.412, 0.4993, 0.1526], ["H", "2i", 0.0327, 0.6501, 1.0093], ["H", "2i", 0.0762, 0.8836, 0.6712], ["H", "2i", 0.1444, 0.8999, 0.4643], ["H", "2i", 0.2421, 0.8637, 0.0584], ["H", "2i", 0.2817, 0.1014, 0.7224], ["H", "2i", 0.2956, 0.586, 0.6779], ["H", "2i", 0.3365, 0.2957, 0.0647], ["H", "2i", 0.3679, 0.3018, 0.36], ["H", "2i", 0.3668, 0.0805, 0.3375], ["H", "2i", 0.4121, 0.3818, 0.5341], ["H", "2i", 0.4477, 0.6962, 0.2552], ["H", "2i", 0.4352, 0.4986, 0.8967], ["H", "2i", 0.4969, 0.1337, 0.4457], ["O", "2i", 0.1721, 0.1598, 0.4747], ["O", "2i", 0.2157, 0.8182, 0.4115], ["F", "2i", 0.3846, 0.1081, 0.918]], "relaxed_in": "r²SCAN+rVV10", "starting_structure": "a measured one from the Crystallography Open Database"}, "values": {"band_gap_eV": 3.35, "gap_type": "indirect, but nearly direct", "valence_top_at": "Γ", "conduction_bottom_at": "zone-boundary point k = (0, 0.5, 0.5)", "least_direct_gap_eV": 3.38, "least_direct_gap_at": "zone-boundary point k = (0, 0.5, 0.5)", "band_gap_with_spin_orbit_eV": 3.35}, "ground_state": {"method": "r²SCAN+rVV10", "program": "dft", "energy_above_hull_meV_per_atom": 211, "band_gap_eV": 2.7, "magnetic_order": "none"}, "notes_on_the_results": {"notes": ["Spin–orbit coupling doesn't change the gap in r²SCAN on this structure, and so is taken not to change HSE06's."]}, "run_times": {"this_property": ["HSE06 single point with band energies (66 atoms, 18 k-points, bands at 7 k-points): 63 s on 32 vCPUs (Intel Xeon).", "r²SCAN single point, 2 runs (66 atoms): 16 s (18 k-points) and 36 s (72 k-points) on 16 vCPUs (Intel Xeon).", "r²SCAN single point with band energies, 3 runs (66 atoms, 18 k-points): from 29 s (bands at 53 k-points) to 40 s (bands at 104 k-points) on 16 vCPUs (Intel Xeon), summing to 1.7 min.", "r²SCAN+SOC single point with band energies (66 atoms, 18 k-points, with a search for the band edges over many further k-points): 34 s on 16 vCPUs (Intel Xeon).", "Together these used 83 vCPU-minutes.", "Of these, the runs added for a study of the band edges with spin–orbit coupling (methods run: r²SCAN, r²SCAN+SOC) used 50 vCPU-minutes.", "A calculation may also rest on runs that weren't added for it."]}}